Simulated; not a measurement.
{"material": "amorphous Ti₀.₉B₀.₁O₁.₁₉N₀.₅₁ on GaN", "family": "amorphous insulators on GaN and silicon carbide", "design": {"channel": "GaN", "host": "Ti", "guest": "B", "share": 0.1, "nitrogen": 0.3}, "what": "one periodic stack of amorphous Ti₀.₉B₀.₁O₁.₁₉N₀.₅₁ and GaN(0001), with two interfaces", "formula": "Ga120Ti39B4H18N144O57", "method": "Quenched from the melt with the learned potential PET-MAD, and partly relaxed in r²SCAN with the channel's inner planes held. The barriers use this stack's line-up, HSE06 edges for the channel, and dielectric-dependent PBE0 edges for the vibrating glass. The channel is two mirrored halves, whose backs are capped with hydrogen and face each other across a gap.", "check_against_measurements": {"summary": "Barriers for holes were compared with 18 photoemission values from three groups, mostly of simple oxides on GaN. A change of insulator within one group's values was 0.63 eV off, against 1.03 eV for predicting no change, but among the metal oxides alone it was hardly better than predicting no change. Barriers for electrons failed the same check (1.6 eV off, no better than no change), and oxynitrides, the interface's own dipole and the other properties are unchecked.", "properties": {"barrier for holes": {"bar": "missed, with an error in a change of 0.63 eV, where 0.5 was allowed and predicting no change gives 1.03", "least_change_taken_as_resolved": "0.65 eV"}}, "failed": {"barrier for electrons": "an error in a change of 1.63 eV, against a bar of 0.50 and 1.60 for predicting no change"}}, "known_limit": "Against 12 measured cases on GaN and SiC, ten of this method's conduction edges were within about 0.8 eV, as often high as low. MgO's was about 3 eV too low, and that of an oxide of Al and Ti 1.5 eV too high. So a change in the barrier for electrons between insulators was no better than predicting none.", "caveats": ["By our own rule, a cell is partly crystallised if its cations' strongest Bragg peak is over half a perfect crystal's. Glassy ones have 0.15 to 0.4 of it, and some lie between.", "The hybrid's gaps of these glasses can miss those of real films by about 2 eV either way. Silica's is 9.9 eV against a measured 8.9 (Afanas'ev and Stesmans, 2000), and MgO's barriers on GaN are 2.3 eV for holes and 0.1 for electrons, against a measured 1.2 and 2.8 (Supardan and colleagues, 2019)."], "against_photoemission": "This very pair wasn't compared. In the check's TiO₂ on GaN, the insulator's conduction edge over the channel's valence edge is 0.53 eV above one group's measured value, and the barrier for holes is 0.34 eV above one group's measured value. Nitrogen moves the valence edge, and this design may miss by another amount.", "quench_ps": 13.8, "partly_crystallised": false, "strongest_bragg_peak_of_the_cations": 0.294, "barriers_ev": {"electrons": 0.014, "holes": 0.125}, "r2scan_gap_at_one_k_point_ev": 1.928, "largest_force_left_ev_angstrom": 0.051, "structure_from_learned_potential": {"lattice_angstrom": [[9.567, 5.524, 0.0], [-9.567, 5.524, 0.0], [0.0, 0.0, 45.167]], "sites_fractional": [["Ga", 0.9986, 0.5036, 0.6228], ["Ga", 0.1645, 0.8347, 0.6222], ["Ga", 0.9953, 0.9997, 0.6197], ["Ga", 0.1641, 0.3343, 0.6204], ["Ga", 0.3368, 0.6687, 0.6192], ["Ga", 0.3263, 0.1654, 0.6217], ["Ga", 0.4987, 0.4997, 0.6214], ["Ga", 0.6618, 0.8327, 0.6224], ["Ga", 0.4959, 0.0088, 0.6231], ["Ga", 0.6663, 0.3363, 0.6181], ["Ga", 0.8276, 0.6657, 0.62], ["Ga", 0.8274, 0.1645, 0.6188], ["N", 0.1668, 0.6678, 0.6083], ["N", 0.3272, 0.9998, 0.607], ["N", 0.1613, 0.1668, 0.6063], ["N", 0.3319, 0.5, 0.6062], ["N", 0.4992, 0.8418, 0.6075], ["N", 0.495, 0.3312, 0.6073], ["N", 0.6624, 0.6673, 0.6064], ["N", 0.8283, 0.9962, 0.6062], ["N", 0.662, 0.1678, 0.6053], ["N", 0.8353, 0.5037, 0.6059], ["N", 0.9979, 0.8328, 0.6072], ["N", 0.9968, 0.3364, 0.608], ["Ga", 0.1664, 0.6669, 0.5642], ["Ga", 0.3329, 0.9999, 0.5641], ["Ga", 0.1662, 0.1666, 0.5635], ["Ga", 0.3335, 0.4999, 0.5634], ["Ga", 0.5009, 0.8357, 0.5641], ["Ga", 0.4987, 0.3329, 0.5638], ["Ga", 0.666, 0.6671, 0.5637], ["Ga", 0.8323, 0.9986, 0.5634], ["Ga", 0.6653, 0.166, 0.563], ["Ga", 0.8344, 0.5008, 0.5632], ["Ga", 0.0003, 0.8333, 0.5638], ["Ga", 0.9998, 0.3343, 0.5641], ["N", 0.0, 0.5, 0.5495], ["N", 0.1667, 0.8333, 0.5495], ["N", 0.0, 0.0, 0.5495], ["N", 0.1667, 0.3333, 0.5495], ["N", 0.3333, 0.6667, 0.5495], ["N", 0.3333, 0.1667, 0.5495], ["N", 0.5, 0.5, 0.5495], ["N", 0.6667, 0.8333, 0.5495], ["N", 0.5, 0.0, 0.5495], ["N", 0.6667, 0.3333, 0.5495], ["N", 0.8333, 0.6667, 0.5495], ["N", 0.8333, 0.1667, 0.5495], ["Ga", 0.0, 0.5, 0.5062], ["Ga", 0.1667, 0.8333, 0.5062], ["Ga", 0.0, 0.0, 0.5062], ["Ga", 0.1667, 0.3333, 0.5062], ["Ga", 0.3333, 0.6667, 0.5062], ["Ga", 0.3333, 0.1667, 0.5062], ["Ga", 0.5, 0.5, 0.5062], ["Ga", 0.6667, 0.8333, 0.5062], ["Ga", 0.5, 0.0, 0.5062], ["Ga", 0.6667, 0.3333, 0.5062], ["Ga", 0.8333, 0.6667, 0.5062], ["Ga", 0.8333, 0.1667, 0.5062], ["N", 0.1667, 0.6667, 0.492], ["N", 0.3333, 1.0, 0.492], ["N", 0.1667, 0.1667, 0.492], ["N", 0.3333, 0.5, 0.492], ["N", 0.5, 0.8333, 0.492], ["N", 0.5, 0.3333, 0.492], ["N", 0.6667, 0.6667, 0.492], ["N", 0.8333, 1.0, 0.492], ["N", 0.6667, 0.1667, 0.492], ["N", 0.8333, 0.5, 0.492], ["N", 0.0, 0.8333, 0.492], ["N", 1.0, 0.3333, 0.492], ["Ga", 0.1667, 0.6667, 0.4487], ["Ga", 0.3333, 1.0, 0.4487], ["Ga", 0.1667, 0.1667, 0.4487], ["Ga", 0.3333, 0.5, 0.4487], ["Ga", 0.5, 0.8333, 0.4487], ["Ga", 0.5, 0.3333, 0.4487], ["Ga", 0.6667, 0.6667, 0.4487], ["Ga", 0.8333, 1.0, 0.4487], ["Ga", 0.6667, 0.1667, 0.4487], ["Ga", 0.8333, 0.5, 0.4487], ["Ga", 0.0, 0.8333, 0.4487], ["Ga", 1.0, 0.3333, 0.4487], ["N", 0.0, 0.5, 0.4345], ["N", 0.1667, 0.8333, 0.4345], ["N", 0.0, 0.0, 0.4345], ["N", 0.1667, 0.3333, 0.4345], ["N", 0.3333, 0.6667, 0.4345], ["N", 0.3333, 0.1667, 0.4345], ["N", 0.5, 0.5, 0.4345], ["N", 0.6667, 0.8333, 0.4345], ["N", 0.5, 0.0, 0.4345], ["N", 0.6667, 0.3333, 0.4345], ["N", 0.8333, 0.6667, 0.4345], ["N", 0.8333, 0.1667, 0.4345], ["Ga", 0.0, 0.5, 0.3912], ["Ga", 0.1667, 0.8333, 0.3912], ["Ga", 0.0, 0.0, 0.3912], ["Ga", 0.1667, 0.3333, 0.3912], ["Ga", 0.3333, 0.6667, 0.3912], ["Ga", 0.3333, 0.1667, 0.3912], ["Ga", 0.5, 0.5, 0.3912], ["Ga", 0.6667, 0.8333, 0.3912], ["Ga", 0.5, 0.0, 0.3912], ["Ga", 0.6667, 0.3333, 0.3912], ["Ga", 0.8333, 0.6667, 0.3912], ["Ga", 0.8333, 0.1667, 0.3912], ["N", 0.1667, 0.6667, 0.377], ["N", 0.3333, 1.0, 0.377], ["N", 0.1667, 0.1667, 0.377], ["N", 0.3333, 0.5, 0.377], ["N", 0.5, 0.8333, 0.377], ["N", 0.5, 0.3333, 0.377], ["N", 0.6667, 0.6667, 0.377], ["N", 0.8333, 1.0, 0.377], ["N", 0.6667, 0.1667, 0.377], ["N", 0.8333, 0.5, 0.377], ["N", 0.0, 0.8333, 0.377], ["N", 1.0, 0.3333, 0.377], ["H", 0.3333, 1.0, 0.3544], ["H", 0.1667, 0.1667, 0.3544], ["H", 0.3333, 0.5, 0.3544], ["H", 0.5, 0.8333, 0.3544], ["H", 0.6667, 0.6667, 0.3544], ["H", 0.6667, 0.1667, 0.3544], ["H", 0.8333, 0.5, 0.3544], ["H", 0.0, 0.8333, 0.3544], ["H", 1.0, 0.3333, 0.3544], ["Ga", 0.008, 0.5005, 0.9996], ["Ga", 0.1664, 0.8299, 0.9989], ["Ga", 0.9975, 0.9941, 0.0022], ["Ga", 0.1635, 0.3306, 0.0027], ["Ga", 0.3362, 0.672, 0.9983], ["Ga", 0.333, 0.1629, 0.9988], ["Ga", 0.5015, 0.4974, 0.9996], ["Ga", 0.6636, 0.8295, 0.9991], ["Ga", 0.4999, 0.9941, 0.0038], ["Ga", 0.6675, 0.3286, 0.0006], ["Ga", 0.8325, 0.6601, 0.001], ["Ga", 0.8311, 0.1608, 0.0017], ["N", 0.1711, 0.6683, 0.0147], ["N", 0.3318, 0.9968, 0.0138], ["N", 0.1676, 0.1646, 0.0143], ["N", 0.3342, 0.5015, 0.0118], ["N", 0.4988, 0.8275, 0.016], ["N", 0.4991, 0.3301, 0.0138], ["N", 0.6662, 0.6637, 0.0138], ["N", 0.8297, 0.9939, 0.015], ["N", 0.6663, 0.1635, 0.0156], ["N", 0.8373, 0.4953, 0.0143], ["N", 0.0001, 0.8283, 0.015], ["N", 0.9964, 0.3296, 0.0154], ["Ga", 0.1677, 0.6673, 0.0574], ["Ga", 0.3323, 0.9993, 0.0573], ["Ga", 0.1672, 0.1662, 0.0577], ["Ga", 0.3342, 0.5016, 0.0568], ["Ga", 0.4998, 0.8317, 0.0582], ["Ga", 0.4998, 0.3327, 0.0572], ["Ga", 0.6668, 0.6668, 0.0572], ["Ga", 0.8322, 0.9988, 0.0578], ["Ga", 0.6672, 0.1669, 0.0583], ["Ga", 0.8344, 0.4994, 0.0574], ["Ga", 0.0003, 0.8323, 0.0578], ["Ga", 0.999, 0.3333, 0.0581], ["N", 0.0, 0.5, 0.0717], ["N", 0.1667, 0.8333, 0.0717], ["N", 0.0, 0.0, 0.0717], ["N", 0.1667, 0.3333, 0.0717], ["N", 0.3333, 0.6667, 0.0717], ["N", 0.3333, 0.1667, 0.0717], ["N", 0.5, 0.5, 0.0717], ["N", 0.6667, 0.8333, 0.0717], ["N", 0.5, 0.0, 0.0717], ["N", 0.6667, 0.3333, 0.0717], ["N", 0.8333, 0.6667, 0.0717], ["N", 0.8333, 0.1667, 0.0717], ["Ga", 0.0, 0.5, 0.115], ["Ga", 0.1667, 0.8333, 0.115], ["Ga", 0.0, 0.0, 0.115], ["Ga", 0.1667, 0.3333, 0.115], ["Ga", 0.3333, 0.6667, 0.115], ["Ga", 0.3333, 0.1667, 0.115], ["Ga", 0.5, 0.5, 0.115], ["Ga", 0.6667, 0.8333, 0.115], ["Ga", 0.5, 0.0, 0.115], ["Ga", 0.6667, 0.3333, 0.115], ["Ga", 0.8333, 0.6667, 0.115], ["Ga", 0.8333, 0.1667, 0.115], ["N", 0.1667, 0.6667, 0.1292], ["N", 0.3333, 1.0, 0.1292], ["N", 0.1667, 0.1667, 0.1292], ["N", 0.3333, 0.5, 0.1292], ["N", 0.5, 0.8333, 0.1292], ["N", 0.5, 0.3333, 0.1292], ["N", 0.6667, 0.6667, 0.1292], ["N", 0.8333, 1.0, 0.1292], ["N", 0.6667, 0.1667, 0.1292], ["N", 0.8333, 0.5, 0.1292], ["N", 0.0, 0.8333, 0.1292], ["N", 1.0, 0.3333, 0.1292], ["Ga", 0.1667, 0.6667, 0.1725], ["Ga", 0.3333, 1.0, 0.1725], ["Ga", 0.1667, 0.1667, 0.1725], ["Ga", 0.3333, 0.5, 0.1725], ["Ga", 0.5, 0.8333, 0.1725], ["Ga", 0.5, 0.3333, 0.1725], ["Ga", 0.6667, 0.6667, 0.1725], ["Ga", 0.8333, 1.0, 0.1725], ["Ga", 0.6667, 0.1667, 0.1725], ["Ga", 0.8333, 0.5, 0.1725], ["Ga", 0.0, 0.8333, 0.1725], ["Ga", 1.0, 0.3333, 0.1725], ["N", 0.0, 0.5, 0.1867], ["N", 0.1667, 0.8333, 0.1867], ["N", 0.0, 0.0, 0.1867], ["N", 0.1667, 0.3333, 0.1867], ["N", 0.3333, 0.6667, 0.1867], ["N", 0.3333, 0.1667, 0.1867], ["N", 0.5, 0.5, 0.1867], ["N", 0.6667, 0.8333, 0.1867], ["N", 0.5, 0.0, 0.1867], ["N", 0.6667, 0.3333, 0.1867], ["N", 0.8333, 0.6667, 0.1867], ["N", 0.8333, 0.1667, 0.1867], ["Ga", 0.0, 0.5, 0.23], ["Ga", 0.1667, 0.8333, 0.23], ["Ga", 0.0, 0.0, 0.23], ["Ga", 0.1667, 0.3333, 0.23], ["Ga", 0.3333, 0.6667, 0.23], ["Ga", 0.3333, 0.1667, 0.23], ["Ga", 0.5, 0.5, 0.23], ["Ga", 0.6667, 0.8333, 0.23], ["Ga", 0.5, 0.0, 0.23], ["Ga", 0.6667, 0.3333, 0.23], ["Ga", 0.8333, 0.6667, 0.23], ["Ga", 0.8333, 0.1667, 0.23], ["N", 0.1667, 0.6667, 0.2442], ["N", 0.3333, 1.0, 0.2442], ["N", 0.1667, 0.1667, 0.2442], ["N", 0.3333, 0.5, 0.2442], ["N", 0.5, 0.8333, 0.2442], ["N", 0.5, 0.3333, 0.2442], ["N", 0.6667, 0.6667, 0.2442], ["N", 0.8333, 1.0, 0.2442], ["N", 0.6667, 0.1667, 0.2442], ["N", 0.8333, 0.5, 0.2442], ["N", 0.0, 0.8333, 0.2442], ["N", 1.0, 0.3333, 0.2442], ["H", 0.3333, 1.0, 0.2668], ["H", 0.1667, 0.1667, 0.2668], ["H", 0.3333, 0.5, 0.2668], ["H", 0.5, 0.8333, 0.2668], ["H", 0.6667, 0.6667, 0.2668], ["H", 0.6667, 0.1667, 0.2668], ["H", 0.8333, 0.5, 0.2668], ["H", 0.0, 0.8333, 0.2668], ["H", 1.0, 0.3333, 0.2668], ["O", 0.1566, 0.8356, 0.6642], ["Ti", 0.404, 0.718, 0.7277], ["O", 0.5099, 0.4819, 0.9581], ["N", 0.4769, 0.3505, 0.7648], ["O", 0.121, 0.3111, 0.9619], ["Ti", 0.0811, 0.0879, 0.8822], ["Ti", 0.8463, 0.6816, 0.741], ["O", 0.997, 0.8125, 0.9043], ["N", 0.1552, 0.8076, 0.8345], ["N", 0.1418, 0.8041, 0.9564], ["Ti", 0.1808, 0.6784, 0.9367], ["Ti", 0.7064, 0.4858, 0.9389], ["Ti", 0.1395, 0.1897, 0.795], ["O", 0.2231, 0.0463, 0.8814], ["N", 0.9771, 0.6786, 0.7095], ["Ti", 0.3481, 0.4839, 0.6826], ["Ti", 0.8331, 0.5074, 0.6837], ["O", 0.2766, 0.1401, 0.6616], ["Ti", 0.3226, 0.1413, 0.919], ["O", 0.7079, 0.3557, 0.6583], ["Ti", 0.7312, 0.0073, 0.8944], ["N", 0.4837, 0.0592, 0.6635], ["N", 0.8814, 0.3482, 0.8594], ["N", 0.7868, 0.1304, 0.659], ["O", 0.8175, 0.7902, 0.7667], ["O", 0.4546, 0.5558, 0.7982], ["O", 0.1805, 0.3377, 0.6611], ["O", 0.215, 0.6065, 0.7166], ["N", 0.8207, 0.8064, 0.7092], ["O", 0.3678, 0.6687, 0.6606], ["Ti", 0.944, 0.2424, 0.8395], ["O", 0.0172, 0.3356, 0.9203], ["O", 0.9714, 0.1437, 0.7033], ["O", 0.1842, 0.3179, 0.7631], ["N", 0.8309, 0.6435, 0.9589], ["N", 0.7776, 0.0692, 0.8548], ["O", 0.368, 0.7329, 0.9558], ["Ti", 0.796, 0.215, 0.7394], ["O", 0.6734, 0.2412, 0.761], ["Ti", 0.9866, 0.1248, 0.9419], ["Ti", 0.7961, 0.9258, 0.8396], ["N", 0.9465, 0.0501, 0.8066], ["N", 0.6603, 0.7975, 0.8698], ["O", 0.9659, 0.9316, 0.8557], ["Ti", 0.954, 0.8217, 0.6833], ["O", 0.825, 0.1463, 0.9599], ["Ti", 0.6802, 0.6299, 0.8681], ["O", 0.2781, 0.3231, 0.709], ["O", 0.0874, 0.3412, 0.8101], ["O", 0.1524, 0.1629, 0.9195], ["Ti", 0.8023, 0.0163, 0.6865], ["Ti", 0.6865, 0.2343, 0.8389], ["O", 0.7427, 0.176, 0.9062], ["Ti", 0.4569, 0.7186, 0.7997], ["Ti", 0.1331, 0.1614, 0.6873], ["Ti", 0.6071, 0.349, 0.7386], ["O", 0.6161, 0.811, 0.9596], ["O", 0.2446, 0.6261, 0.7861], ["Ti", 0.8081, 0.9419, 0.7785], ["N", 0.6687, 0.3122, 0.9585], ["B", 0.4941, 0.7779, 0.6739], ["O", 0.9778, 0.9906, 0.6617], ["N", 0.9796, 0.9764, 0.9605], ["Ti", 0.6646, 0.1783, 0.6786], ["Ti", 0.3521, 0.901, 0.8479], ["O", 0.0353, 0.7633, 0.7649], ["Ti", 0.3368, 0.0503, 0.69], ["Ti", 0.4781, 0.4051, 0.8067], ["Ti", 0.8182, 0.4058, 0.7886], ["Ti", 0.6583, 0.1528, 0.9428], ["Ti", 0.1409, 0.7287, 0.7966], ["N", 0.3426, 0.8463, 0.8875], ["O", 0.7964, 0.2311, 0.8093], ["O", 0.1964, 0.0884, 0.7701], ["Ti", 0.456, 0.4871, 0.9203], ["N", 0.4795, 0.6143, 0.7121], ["O", 0.3248, 0.1445, 0.9582], ["O", 0.0809, 0.2238, 0.861], ["N", 0.1712, 0.048, 0.714], ["O", 0.4941, 0.7979, 0.763], ["O", 0.9501, 0.3734, 0.7582], ["B", 0.5201, 0.8489, 0.9496], ["N", 0.5458, 0.8983, 0.915], ["O", 0.6686, 0.8511, 0.8076], ["O", 0.6944, 0.5258, 0.7133], ["O", 0.2844, 0.8932, 0.7782], ["O", 0.7972, 0.4596, 0.9086], ["O", 0.0054, 0.54, 0.665], ["O", 0.2636, 0.8748, 0.7169], ["O", 0.6376, 0.5752, 0.908], ["O", 0.5366, 0.9823, 0.9639], ["O", 0.5576, 0.5022, 0.8449], ["O", 0.7753, 0.3364, 0.7093], ["Ti", 0.1863, 0.922, 0.75], ["O", 0.9854, 0.5416, 0.8014], ["Ti", 0.1215, 0.4366, 0.7763], ["O", 0.4613, 0.0703, 0.9169], ["Ti", 0.459, 0.747, 0.8787], ["N", 0.0785, 0.5134, 0.9599], ["O", 0.8193, 0.0782, 0.7557], ["O", 0.7764, 0.5109, 0.7635], ["O", 0.6948, 0.0734, 0.7096], ["N", 0.5001, 0.5041, 0.6632], ["Ti", 0.9325, 0.421, 0.8975], ["B", 0.073, 0.3919, 0.9473], ["B", 0.4463, 0.9471, 0.9067], ["O", 0.5111, 0.0839, 0.8442], ["O", 0.8503, 0.6607, 0.8545], ["O", 0.6643, 0.3628, 0.8165], ["O", 0.4694, 0.841, 0.6973], ["N", 0.4146, 0.7744, 0.838], ["N", 0.8173, 0.6584, 0.6622], ["Ti", 0.1412, 0.6993, 0.6939], ["O", 0.8992, 0.0292, 0.9062], ["N", 0.6367, 0.8186, 0.6652], ["Ti", 0.6439, 0.6521, 0.6889], ["O", 0.3841, 0.5804, 0.8989], ["Ti", 0.3143, 0.2294, 0.7387], ["Ti", 0.9823, 0.8132, 0.9439], ["Ti", 0.0216, 0.8013, 0.8639], ["O", 0.306, 0.2699, 0.8165], ["N", 0.4548, 0.1997, 0.717], ["O", 0.4236, 0.3203, 0.9069], ["O", 0.0843, 0.599, 0.9013]]}, "structure_after_r2scan": {"lattice_angstrom": [[9.567, 5.524, 0.0], [-9.567, 5.524, 0.0], [0.0, 0.0, 45.167]], "sites_fractional": [["Ga", 0.0012, 0.5057, 0.6229], ["Ga", 0.1667, 0.8364, 0.6221], ["Ga", 0.9982, 0.0016, 0.6199], ["Ga", 0.1671, 0.3366, 0.6205], ["Ga", 0.3396, 0.6709, 0.6194], ["Ga", 0.3283, 0.1668, 0.6217], ["Ga", 0.5013, 0.5013, 0.6214], ["Ga", 0.6646, 0.8344, 0.6226], ["Ga", 0.498, 0.0111, 0.6231], ["Ga", 0.6691, 0.3383, 0.6182], ["Ga", 0.8297, 0.6669, 0.6201], ["Ga", 0.8299, 0.1663, 0.6188], ["N", 0.1694, 0.6697, 0.6083], ["N", 0.329, 0.0016, 0.6069], ["N", 0.1636, 0.1687, 0.6064], ["N", 0.3346, 0.5021, 0.6062], ["N", 0.502, 0.8437, 0.6077], ["N", 0.4974, 0.3325, 0.6074], ["N", 0.6646, 0.669, 0.6063], ["N", 0.831, 0.9981, 0.6063], ["N", 0.6645, 0.1698, 0.6053], ["N", 0.838, 0.5054, 0.6059], ["N", 0.0001, 0.8346, 0.6072], ["N", 0.9996, 0.3384, 0.608], ["Ga", 0.1668, 0.6671, 0.5643], ["Ga", 0.3331, 0.0002, 0.5641], ["Ga", 0.1664, 0.1669, 0.5636], ["Ga", 0.3338, 0.5001, 0.5635], ["Ga", 0.5013, 0.836, 0.5643], ["Ga", 0.499, 0.333, 0.5639], ["Ga", 0.6662, 0.6673, 0.5637], ["Ga", 0.8325, 0.9988, 0.5635], ["Ga", 0.6655, 0.1662, 0.5631], ["Ga", 0.8347, 0.5011, 0.5633], ["Ga", 0.0003, 0.8335, 0.5639], ["Ga", 0.0002, 0.3347, 0.5641], ["N", 0.0, 0.5, 0.5495], ["N", 0.1667, 0.8333, 0.5495], ["N", 0.0, 0.0, 0.5495], ["N", 0.1667, 0.3333, 0.5495], ["N", 0.3333, 0.6667, 0.5495], ["N", 0.3333, 0.1667, 0.5495], ["N", 0.5, 0.5, 0.5495], ["N", 0.6667, 0.8333, 0.5495], ["N", 0.5, 0.0, 0.5495], ["N", 0.6667, 0.3333, 0.5495], ["N", 0.8333, 0.6667, 0.5495], ["N", 0.8333, 0.1667, 0.5495], ["Ga", 0.0, 0.5, 0.5062], ["Ga", 0.1667, 0.8333, 0.5062], ["Ga", 0.0, 0.0, 0.5062], ["Ga", 0.1667, 0.3333, 0.5062], ["Ga", 0.3333, 0.6667, 0.5062], ["Ga", 0.3333, 0.1667, 0.5062], ["Ga", 0.5, 0.5, 0.5062], ["Ga", 0.6667, 0.8333, 0.5062], ["Ga", 0.5, 0.0, 0.5062], ["Ga", 0.6667, 0.3333, 0.5062], ["Ga", 0.8333, 0.6667, 0.5062], ["Ga", 0.8333, 0.1667, 0.5062], ["N", 0.1667, 0.6667, 0.492], ["N", 0.3333, 1.0, 0.492], ["N", 0.1667, 0.1667, 0.492], ["N", 0.3333, 0.5, 0.492], ["N", 0.5, 0.8333, 0.492], ["N", 0.5, 0.3333, 0.492], ["N", 0.6667, 0.6667, 0.492], ["N", 0.8333, 1.0, 0.492], ["N", 0.6667, 0.1667, 0.492], ["N", 0.8333, 0.5, 0.492], ["N", 0.0, 0.8333, 0.492], ["N", 1.0, 0.3333, 0.492], ["Ga", 0.1667, 0.6667, 0.4487], ["Ga", 0.3333, 1.0, 0.4487], ["Ga", 0.1667, 0.1667, 0.4487], ["Ga", 0.3333, 0.5, 0.4487], ["Ga", 0.5, 0.8333, 0.4487], ["Ga", 0.5, 0.3333, 0.4487], ["Ga", 0.6667, 0.6667, 0.4487], ["Ga", 0.8333, 1.0, 0.4487], ["Ga", 0.6667, 0.1667, 0.4487], ["Ga", 0.8333, 0.5, 0.4487], ["Ga", 0.0, 0.8333, 0.4487], ["Ga", 1.0, 0.3333, 0.4487], ["N", 0.0, 0.5, 0.4345], ["N", 0.1667, 0.8333, 0.4345], ["N", 0.0, 0.0, 0.4345], ["N", 0.1667, 0.3333, 0.4345], ["N", 0.3333, 0.6667, 0.4345], ["N", 0.3333, 0.1667, 0.4345], ["N", 0.5, 0.5, 0.4345], ["N", 0.6667, 0.8333, 0.4345], ["N", 0.5, 0.0, 0.4345], ["N", 0.6667, 0.3333, 0.4345], ["N", 0.8333, 0.6667, 0.4345], ["N", 0.8333, 0.1667, 0.4345], ["Ga", 0.0, 0.5, 0.3912], ["Ga", 0.1667, 0.8333, 0.3912], ["Ga", 0.0, 0.0, 0.3912], ["Ga", 0.1667, 0.3333, 0.3912], ["Ga", 0.3333, 0.6667, 0.3912], ["Ga", 0.3333, 0.1667, 0.3912], ["Ga", 0.5, 0.5, 0.3912], ["Ga", 0.6667, 0.8333, 0.3912], ["Ga", 0.5, 0.0, 0.3912], ["Ga", 0.6667, 0.3333, 0.3912], ["Ga", 0.8333, 0.6667, 0.3912], ["Ga", 0.8333, 0.1667, 0.3912], ["N", 0.1667, 0.6667, 0.377], ["N", 0.3333, 1.0, 0.377], ["N", 0.1667, 0.1667, 0.377], ["N", 0.3333, 0.5, 0.377], ["N", 0.5, 0.8333, 0.377], ["N", 0.5, 0.3333, 0.377], ["N", 0.6667, 0.6667, 0.377], ["N", 0.8333, 1.0, 0.377], ["N", 0.6667, 0.1667, 0.377], ["N", 0.8333, 0.5, 0.377], ["N", 0.0, 0.8333, 0.377], ["N", 1.0, 0.3333, 0.377], ["H", 0.3333, 1.0, 0.3544], ["H", 0.1667, 0.1667, 0.3544], ["H", 0.3333, 0.5, 0.3544], ["H", 0.5, 0.8333, 0.3544], ["H", 0.6667, 0.6667, 0.3544], ["H", 0.6667, 0.1667, 0.3544], ["H", 0.8333, 0.5, 0.3544], ["H", 0.0, 0.8333, 0.3544], ["H", 1.0, 0.3333, 0.3544], ["Ga", 0.0092, 0.4998, 0.9996], ["Ga", 0.1672, 0.8298, 0.9989], ["Ga", 0.9983, 0.9941, 0.002], ["Ga", 0.1647, 0.3305, 0.0029], ["Ga", 0.3381, 0.673, 0.9982], ["Ga", 0.334, 0.1633, 0.9988], ["Ga", 0.5023, 0.4981, 0.9992], ["Ga", 0.6642, 0.8297, 0.999], ["Ga", 0.5012, 0.9949, 0.0034], ["Ga", 0.6683, 0.3291, 0.0001], ["Ga", 0.8334, 0.6602, 0.0005], ["Ga", 0.8323, 0.161, 0.0014], ["N", 0.1723, 0.6682, 0.0146], ["N", 0.3331, 0.997, 0.0137], ["N", 0.1685, 0.1644, 0.0144], ["N", 0.3352, 0.5019, 0.012], ["N", 0.5003, 0.8287, 0.016], ["N", 0.5003, 0.331, 0.0136], ["N", 0.6673, 0.664, 0.0137], ["N", 0.8307, 0.9942, 0.0149], ["N", 0.6676, 0.1641, 0.0153], ["N", 0.8382, 0.4955, 0.014], ["N", 0.0008, 0.8281, 0.0148], ["N", 0.9975, 0.3293, 0.0155], ["Ga", 0.1678, 0.6674, 0.0573], ["Ga", 0.3325, 0.9993, 0.0572], ["Ga", 0.1673, 0.1661, 0.0576], ["Ga", 0.3345, 0.5018, 0.0568], ["Ga", 0.4999, 0.832, 0.0581], ["Ga", 0.4999, 0.3329, 0.057], ["Ga", 0.667, 0.6669, 0.057], ["Ga", 0.8322, 0.9989, 0.0577], ["Ga", 0.6673, 0.167, 0.058], ["Ga", 0.8344, 0.4994, 0.0572], ["Ga", 0.0002, 0.8321, 0.0576], ["Ga", 0.9989, 0.3332, 0.0581], ["N", 0.0, 0.5, 0.0717], ["N", 0.1667, 0.8333, 0.0717], ["N", 0.0, 0.0, 0.0717], ["N", 0.1667, 0.3333, 0.0717], ["N", 0.3333, 0.6667, 0.0717], ["N", 0.3333, 0.1667, 0.0717], ["N", 0.5, 0.5, 0.0717], ["N", 0.6667, 0.8333, 0.0717], ["N", 0.5, 0.0, 0.0717], ["N", 0.6667, 0.3333, 0.0717], ["N", 0.8333, 0.6667, 0.0717], ["N", 0.8333, 0.1667, 0.0717], ["Ga", 0.0, 0.5, 0.115], ["Ga", 0.1667, 0.8333, 0.115], ["Ga", 0.0, 0.0, 0.115], ["Ga", 0.1667, 0.3333, 0.115], ["Ga", 0.3333, 0.6667, 0.115], ["Ga", 0.3333, 0.1667, 0.115], ["Ga", 0.5, 0.5, 0.115], ["Ga", 0.6667, 0.8333, 0.115], ["Ga", 0.5, 0.0, 0.115], ["Ga", 0.6667, 0.3333, 0.115], ["Ga", 0.8333, 0.6667, 0.115], ["Ga", 0.8333, 0.1667, 0.115], ["N", 0.1667, 0.6667, 0.1292], ["N", 0.3333, 1.0, 0.1292], ["N", 0.1667, 0.1667, 0.1292], ["N", 0.3333, 0.5, 0.1292], ["N", 0.5, 0.8333, 0.1292], ["N", 0.5, 0.3333, 0.1292], ["N", 0.6667, 0.6667, 0.1292], ["N", 0.8333, 1.0, 0.1292], ["N", 0.6667, 0.1667, 0.1292], ["N", 0.8333, 0.5, 0.1292], ["N", 0.0, 0.8333, 0.1292], ["N", 1.0, 0.3333, 0.1292], ["Ga", 0.1667, 0.6667, 0.1725], ["Ga", 0.3333, 1.0, 0.1725], ["Ga", 0.1667, 0.1667, 0.1725], ["Ga", 0.3333, 0.5, 0.1725], ["Ga", 0.5, 0.8333, 0.1725], ["Ga", 0.5, 0.3333, 0.1725], ["Ga", 0.6667, 0.6667, 0.1725], ["Ga", 0.8333, 1.0, 0.1725], ["Ga", 0.6667, 0.1667, 0.1725], ["Ga", 0.8333, 0.5, 0.1725], ["Ga", 0.0, 0.8333, 0.1725], ["Ga", 1.0, 0.3333, 0.1725], ["N", 0.0, 0.5, 0.1867], ["N", 0.1667, 0.8333, 0.1867], ["N", 0.0, 0.0, 0.1867], ["N", 0.1667, 0.3333, 0.1867], ["N", 0.3333, 0.6667, 0.1867], ["N", 0.3333, 0.1667, 0.1867], ["N", 0.5, 0.5, 0.1867], ["N", 0.6667, 0.8333, 0.1867], ["N", 0.5, 0.0, 0.1867], ["N", 0.6667, 0.3333, 0.1867], ["N", 0.8333, 0.6667, 0.1867], ["N", 0.8333, 0.1667, 0.1867], ["Ga", 0.0, 0.5, 0.23], ["Ga", 0.1667, 0.8333, 0.23], ["Ga", 0.0, 0.0, 0.23], ["Ga", 0.1667, 0.3333, 0.23], ["Ga", 0.3333, 0.6667, 0.23], ["Ga", 0.3333, 0.1667, 0.23], ["Ga", 0.5, 0.5, 0.23], ["Ga", 0.6667, 0.8333, 0.23], ["Ga", 0.5, 0.0, 0.23], ["Ga", 0.6667, 0.3333, 0.23], ["Ga", 0.8333, 0.6667, 0.23], ["Ga", 0.8333, 0.1667, 0.23], ["N", 0.1667, 0.6667, 0.2442], ["N", 0.3333, 1.0, 0.2442], ["N", 0.1667, 0.1667, 0.2442], ["N", 0.3333, 0.5, 0.2442], ["N", 0.5, 0.8333, 0.2442], ["N", 0.5, 0.3333, 0.2442], ["N", 0.6667, 0.6667, 0.2442], ["N", 0.8333, 1.0, 0.2442], ["N", 0.6667, 0.1667, 0.2442], ["N", 0.8333, 0.5, 0.2442], ["N", 0.0, 0.8333, 0.2442], ["N", 1.0, 0.3333, 0.2442], ["H", 0.3333, 1.0, 0.2668], ["H", 0.1667, 0.1667, 0.2668], ["H", 0.3333, 0.5, 0.2668], ["H", 0.5, 0.8333, 0.2668], ["H", 0.6667, 0.6667, 0.2668], ["H", 0.6667, 0.1667, 0.2668], ["H", 0.8333, 0.5, 0.2668], ["H", 0.0, 0.8333, 0.2668], ["H", 1.0, 0.3333, 0.2668], ["O", 0.1589, 0.8383, 0.6638], ["Ti", 0.4122, 0.7241, 0.7276], ["O", 0.5097, 0.4865, 0.9578], ["N", 0.4861, 0.3565, 0.7648], ["O", 0.122, 0.3087, 0.9624], ["Ti", 0.0886, 0.0907, 0.8822], ["Ti", 0.8528, 0.6865, 0.7405], ["O", 0.0054, 0.8149, 0.9038], ["N", 0.1609, 0.8116, 0.8339], ["N", 0.143, 0.802, 0.9566], ["Ti", 0.1834, 0.6762, 0.9375], ["Ti", 0.7122, 0.4863, 0.9377], ["Ti", 0.1484, 0.1952, 0.7954], ["O", 0.2332, 0.0545, 0.8816], ["N", 0.9822, 0.6818, 0.7092], ["Ti", 0.353, 0.4867, 0.6822], ["Ti", 0.8372, 0.5091, 0.6839], ["O", 0.2819, 0.1447, 0.6616], ["Ti", 0.3294, 0.1461, 0.919], ["O", 0.7117, 0.3596, 0.6583], ["Ti", 0.7358, 0.0067, 0.8938], ["N", 0.4889, 0.0642, 0.6634], ["N", 0.8925, 0.3529, 0.8596], ["N", 0.7929, 0.1377, 0.659], ["O", 0.8254, 0.793, 0.7671], ["O", 0.4618, 0.5609, 0.7974], ["O", 0.1868, 0.3433, 0.661], ["O", 0.2222, 0.6154, 0.7165], ["N", 0.8274, 0.8085, 0.7092], ["O", 0.3746, 0.6718, 0.6604], ["Ti", 0.9555, 0.2478, 0.8396], ["O", 0.0238, 0.3351, 0.9202], ["O", 0.9761, 0.1457, 0.7032], ["O", 0.1912, 0.3206, 0.7632], ["N", 0.834, 0.644, 0.9584], ["N", 0.7851, 0.0742, 0.8547], ["O", 0.3703, 0.7345, 0.9559], ["Ti", 0.8038, 0.219, 0.7391], ["O", 0.6823, 0.2464, 0.7612], ["Ti", 0.9907, 0.124, 0.9417], ["Ti", 0.806, 0.9331, 0.839], ["N", 0.952, 0.0535, 0.8063], ["N", 0.6674, 0.8041, 0.8699], ["O", 0.9742, 0.9359, 0.8557], ["Ti", 0.9566, 0.8214, 0.6823], ["O", 0.8291, 0.148, 0.9598], ["Ti", 0.687, 0.6361, 0.8678], ["O", 0.2849, 0.3294, 0.7091], ["O", 0.0994, 0.3468, 0.8105], ["O", 0.1579, 0.1657, 0.9198], ["Ti", 0.8073, 0.0224, 0.6865], ["Ti", 0.6969, 0.2383, 0.8385], ["O", 0.7483, 0.1788, 0.9059], ["Ti", 0.4647, 0.7239, 0.7986], ["Ti", 0.1408, 0.1665, 0.6874], ["Ti", 0.6154, 0.3546, 0.7387], ["O", 0.6201, 0.8146, 0.9596], ["O", 0.2564, 0.6312, 0.7844], ["Ti", 0.8127, 0.9438, 0.7781], ["N", 0.6718, 0.3139, 0.958], ["B", 0.5005, 0.7805, 0.674], ["O", 0.9834, 0.9926, 0.6616], ["N", 0.983, 0.9749, 0.9604], ["Ti", 0.6695, 0.1836, 0.6785], ["Ti", 0.3618, 0.9069, 0.8462], ["O", 0.048, 0.7726, 0.7651], ["Ti", 0.3444, 0.0572, 0.6903], ["Ti", 0.4861, 0.4115, 0.8062], ["Ti", 0.827, 0.4094, 0.7881], ["Ti", 0.6626, 0.1541, 0.942], ["Ti", 0.1481, 0.7315, 0.7962], ["N", 0.353, 0.8545, 0.8857], ["O", 0.8081, 0.236, 0.8094], ["O", 0.2092, 0.095, 0.771], ["Ti", 0.462, 0.4923, 0.9197], ["N", 0.4857, 0.6192, 0.712], ["O", 0.3293, 0.1462, 0.9584], ["O", 0.0905, 0.2281, 0.8611], ["N", 0.1817, 0.0606, 0.7148], ["O", 0.5089, 0.8064, 0.7623], ["O", 0.9584, 0.3747, 0.7577], ["B", 0.5246, 0.8526, 0.9492], ["N", 0.549, 0.9006, 0.915], ["O", 0.6766, 0.8558, 0.8076], ["O", 0.7012, 0.5308, 0.7136], ["O", 0.2972, 0.8965, 0.7787], ["O", 0.8049, 0.4647, 0.9077], ["O", 0.0092, 0.5426, 0.665], ["O", 0.268, 0.8836, 0.7165], ["O", 0.6441, 0.5796, 0.9077], ["O", 0.5397, 0.9852, 0.9636], ["O", 0.5645, 0.5097, 0.8447], ["O", 0.7823, 0.342, 0.7093], ["Ti", 0.2012, 0.9312, 0.7511], ["O", 0.0005, 0.5418, 0.8003], ["Ti", 0.1293, 0.4414, 0.7766], ["O", 0.4666, 0.0746, 0.9164], ["Ti", 0.4635, 0.7508, 0.8779], ["N", 0.0792, 0.5102, 0.9601], ["O", 0.8223, 0.0792, 0.7552], ["O", 0.7874, 0.5164, 0.7635], ["O", 0.6994, 0.0785, 0.7092], ["N", 0.5054, 0.5067, 0.6632], ["Ti", 0.9388, 0.4215, 0.8978], ["B", 0.075, 0.3893, 0.9475], ["B", 0.4522, 0.9518, 0.906], ["O", 0.5199, 0.0885, 0.8432], ["O", 0.8551, 0.6631, 0.8536], ["O", 0.6777, 0.3689, 0.8166], ["O", 0.4745, 0.8455, 0.697], ["N", 0.422, 0.7787, 0.8369], ["N", 0.8192, 0.6598, 0.662], ["Ti", 0.1463, 0.7036, 0.6936], ["O", 0.9033, 0.0299, 0.9063], ["N", 0.6435, 0.8222, 0.6653], ["Ti", 0.6495, 0.656, 0.6889], ["O", 0.3894, 0.5843, 0.8983], ["Ti", 0.3201, 0.235, 0.7388], ["Ti", 0.986, 0.8135, 0.9432], ["Ti", 0.0262, 0.8021, 0.8629], ["O", 0.3151, 0.2774, 0.8167], ["N", 0.464, 0.2075, 0.7167], ["O", 0.4351, 0.3252, 0.9073], ["O", 0.0927, 0.5995, 0.9018]]}, "definitions": "The barrier for holes is the channel's valence edge less the insulator's, and that for electrons is the insulator's conduction edge less the channel's. By our own rule, the glass's valence edge passes over one filled level for every 20 anions, which in oxides usually puts it 0.2 to 0.7 eV under the highest, and with nitrogen can put it further. Its conduction edge passes over up to as many empty levels that are spread over fewer than ten atoms.", "run_times": ["r²SCAN and HSE06 on the channel's crystal (4 atoms): 11 s on 16 vCPUs (Intel Xeon).", "melt, quench and vibrations of the glass with PET-MAD, 6 runs (108 atoms): 790 to 1,838 s each on 4 vCPUs (AMD EPYC, Intel Xeon).", "r²SCAN relaxation of the glass in the DFT code, 6 runs (108 atoms): 291 to 974 s each on 16 vCPUs (AMD EPYC, Intel Xeon).", "levels of the glass in the DFT code, once with HSE06 and twice with dielectric-dependent PBE0, 6 runs (108 atoms): 263 to 928 s each on 16 vCPUs (AMD EPYC, Intel Xeon).", "melt and quench of the insulator on the channel with PET-MAD, 10 runs (292 atoms): 612 to 6,033 s each on 16 vCPUs (AMD EPYC, Intel Xeon).", "r²SCAN relaxation of the stack in the DFT code, 10 runs (382 atoms): 418 to 1,935 s each on 16 vCPUs (AMD EPYC, Intel Xeon)."]}